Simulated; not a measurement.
{"formula": "Hg2CdZnS4", "space_group": "I-42m", "property": "dielectric response", "method": {"name": "r²SCAN perturbation theory, at 0 K", "program": "dft", "known_error": "In our tests against measurements, in r²SCAN, electronic permittivities of main-group and closed-shell compounds were typically 4% too high (65 crystals), and static ones under 20 were 4% off (85, mostly measured at room temperature)."}, "notes": ["In our tests on crystals that have gaps under 1.5 eV and no Pb or Bi, the electronic permittivity was up to 40% off.", "The indices and the reflectance, at normal incidence, hold well below the gap and above the vibrations, and the polarisability is by Clausius and Mossotti's relation. A single permittivity is a mean over directions, and the single index and the reflectance follow from the mean electronic permittivity. The principal indices are listed lowest first, and the birefringence is their spread.", "Tensors have x along a and y in the plane of a and b, and a Born tensor is that of the atom at its site's listed position, with a row for each direction of the field.", "The listed frequencies are harmonic, at Γ and transverse, with each degenerate set given once. Stability away from Γ wasn't calculated.", "The static permittivity is for a cell that keeps its shape, so it leaves out any part from a piezoelectric strain.", "The values leave out spin–orbit coupling."], "caution": "Some of these results are doubtful; see the notes after them.", "structure": {"cell": {"a": 5.783, "c": 11.514}, "sites": [["Hg", "4d", 0, 0.5, 0.25], ["Cd", "2a", 0, 0, 0], ["Zn", "2b", 0, 0, 0.5], ["S", "8i", 0.2349, 0.2349, 0.3835]], "relaxed_in": "r²SCAN", "starting_structure": "a calculated one from the Alexandria database"}, "values": {"static_permittivity": 15.3, "electronic_permittivity": 7.25, "ionic_permittivity": 8.04, "refractive_index": 2.69, "principal_refractive_indices": [2.672, 2.702, 2.702], "birefringence": 0.03, "reflectance_below_the_gap": 0.21, "electronic_polarisability_Å3_per_formula_unit": 31.1, "static_permittivity_tensor": [[16.5, 0, 0], [0, 16.5, 0], [0, 0, 12.9]], "electronic_permittivity_tensor": [[7.3, 0, 0], [0, 7.3, 0], [0, 0, 7.14]], "born_charges_e": [{"site": "Hg", "mean": 2.7, "tensor": [[2.74, -0.06, 0], [0.06, 2.74, 0], [0, 0, 2.6]]}, {"site": "Cd", "mean": 2.27, "tensor": [[2.29, 0, 0], [0, 2.29, 0], [0, 0, 2.23]]}, {"site": "Zn", "mean": 2.11, "tensor": [[2.05, 0, 0], [0, 2.05, 0], [0, 0, 2.23]]}, {"site": "S", "mean": -2.44, "tensor": [[-2.46, 0.13, 0.11], [0.13, -2.46, 0.11], [0.06, 0.06, -2.42]]}], "infrared_active_frequencies_cm-1": [36, 53, 71, 133, 138, 206, 216, 264, 288, 296], "permittivity_that_each_adds": [2.23, 0.18, 0.02, 0.38, 0.29, 3.25, 1.47, 0.05, 0.13, 0.03], "other_optical_frequencies_cm-1": [31, 265, 276, 288, 296], "highest_polar_longitudinal_frequency_cm-1": 302}, "ground_state": {"method": "r²SCAN", "program": "dft", "energy_above_hull_meV_per_atom": 24, "magnetic_order": "none"}, "notes_on_the_results": {"notes": ["The k-mesh may be coarse for the vibrations. It wasn't refined further, since a small error in their forces would change the static permittivity by under 4%.", "The least direct gap is only 0.76 eV in r²SCAN, whose gaps are usually too narrow, so the electronic permittivity and the figures that follow from it may be too large. In our tests r²SCAN's ε∞ was 7% above measurement in GaAs, but 29% in Cu₂O, whose band edge has d states.", "Of the 8.04 that the ions add to the mean permittivity, 3.25 comes from the vibration at 206 cm⁻¹ (kinetic energy 78% S and 14% Zn), 2.23 from that at 36 cm⁻¹ (38% Cd, 37% Hg, 13% S and 12% Zn) and 1.47 from that at 216 cm⁻¹ (68% S, 20% Zn and 11% Cd). The polar vibrations' mean frequency, weighted by what each adds and taken over inverse squares, is 64 cm⁻¹.", "The lowest optical vibration's kinetic energy is 96% Hg, and the highest one's 100% S.", "The remaining notes are on the crystal's structure and ground state.", "Without spin–orbit coupling, a narrow gap in r²SCAN of a compound of Sb, Te, Hg or Tl can be too wide as well as too narrow."]}, "run_times": {"this_property": ["r²SCAN DFPT Γ-point phonons, permittivity and Born charges with their ground state (8 atoms, 200 k-points, further k-points of its own for the field's response): 52 s on 16 vCPUs (AMD EPYC)."]}}